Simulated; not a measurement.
{"formula": "BaLa2ZnS5", "space_group": "I4/mcm", "property": "point defect", "of": {"defect": "Y on Ba's site"}, "method": {"name": "HSE06 supercell at one k-point, with the atoms held where r²SCAN left them after a search in PBEsol, and corrected for its size", "program": "VASP 6.6.1, with our DFT code for the band gap and the permittivities, and pydefect 0.10.1 for the correction", "known_error": "Twenty donors' levels were 0.13 eV from measured ones on average, but the eight deeper than 0.1 eV were 0.3 off and the worst 1.2."}, "notes": ["Charges from +1 to −1 were calculated, in a supercell of 72 atoms whose images lie 11.3 Å apart. There, at one mean-value k-point, away from Γ, VASP relaxed ten defect structures with PBEsol, and then, with r²SCAN, the best at each charge that the defect held. A relaxation stops, often at its first step in the second functional, once it is predicted to gain under 4 meV more in the first or 8 meV in the second, and that gain is counted. One that runs out of steps may have up to 50 meV left. The size correction (after Kumagai and Oba) uses a static permittivity of 20 to 22 by axis.", "Only the nearest neighbours are listed, so longer bonds may be left out.", "A shallow level's depth isn't the hybrid's own, since the model takes its mass and permittivity from the study in r²SCAN.", "The remaining notes are on the crystal's structure and ground state.", "The gap in r²SCAN is typically 20 to 30% too narrow, by our tests."], "caution": "Some of these results are doubtful; see the notes after them.", "values": {"host_band_gap_eV": 2.33, "stable_charges": [1, 0], "transition_levels": [{"charges": "+1/0", "above_valence_band_eV": 2.32, "below_conduction_band_eV": 0.02, "kind": "shallow donor"}]}, "structure": {"cell": {"a": 8.009, "c": 13.671}, "sites": [["Ba", "4a", 0, 0, 0.25], ["La", "8h", 0.1632, 0.6632, 0], ["Zn", "4b", 0, 0.5, 0.25], ["S", "4c", 0, 0, 0], ["S", "16l", 0.1495, 0.6495, 0.3633]], "relaxed_in": "r²SCAN", "starting_structure": "a measured one from the Crystallography Open Database"}, "ground_state": {"method": "r²SCAN", "program": "our DFT code", "energy_above_hull_meV_per_atom": 0, "magnetic_order": "none"}, "notes_on_the_results": {"notes": ["VASP then ran HSE06 on two of the defect's structures and on the perfect cell, with the atoms held. Those are the states that were stable in r²SCAN or might become so, and the hybrid hasn't tested any other charge. The valence-band top is the perfect cell's highest level, moved by r²SCAN's step from its k-point to the true top, and the gap of 2.3 eV is HSE06's by our DFT code.", "As the Fermi level rises through the gap, the defect's charge goes from +1 to 0. (+1/0) is shallow: no deeper state of its electron was found, and a hydrogen-like model with a calculated band mass of 0.54 free-electron masses binds it by roughly 0.017 eV. No negative state was found to be stable in the gap.", "Counting from the valence-band top, the study from r²SCAN's energies, in the same gap, has (+1/0) shallow, about 0.017 eV from the conduction-band bottom by a hydrogen-like model.", "At a charge of +1, it has 5 S at 2.69 to 2.84 Å and 4 Zn at 4.02 to 4.06 Å, where Ba had 10 S at 3.42 Å and 4 Zn at 4.00 Å (of which 5 S are now 3.86 to 4.19 Å away), and lies 0.8 Å off the site.", "In HSE06 some of the charge is in a band at a charge of 0, so that state is left out.", "Much of the conduction-band bottom lies on La, whose 4f levels r²SCAN misplaces, so the defect's levels are less sure than usual. At a charge of −1 the extra electrons spread widely from each of the search's usual starting structures that settled in PBEsol, whose conduction band lies too low. So four distorted starting structures were relaxed again at a k-point where that band lies 0.52 eV higher. None gave a settled structure with those electrons localised in the gap. A DX centre isn't ruled out.", "These further numbers aren't settled. A state at a charge of 0 isn't counted, since some of the charge is in a band. If it is counted, then by HSE06's own states, at +1 and 0, (+1/0) lies 0.05 eV inside the conduction band. The energy of so spread an electron depends on the cell. At its one k-point, the perfect crystal's lowest empty level lies 0.34 eV above the conduction-band bottom, and the electron gains up to 0.07 eV by exchange with itself."]}, "run_times": {"this_property": ["Our DFT code, r²SCAN single point (18 atoms, 3×3×3 k-mesh): 11 s on 4 vCPUs (AMD EPYC).", "Our DFT code, HSE06 single point with band energies (18 atoms, 3×3×3 k-mesh, bands at 1 k-point): 1.8 min on 16 vCPUs (AMD EPYC).", "Our DFT code, r²SCAN single point with band energies (18 atoms, 75 k-points, bands at 4 k-points): 19 s on 4 vCPUs (AMD EPYC).", "Our DFT code, r²SCAN DFPT Γ-point phonons, permittivity and Born charges with their ground state (18 atoms, 32 k-points, further k-points of its own for the field's response): 43 s on 16 vCPUs (AMD EPYC).", "pydefect, finite-size charge corrections, 13 runs: 3 to 4 s each on 4 vCPUs, summing to 43 s.", "Its runs, timed or not, include those on the perfect crystal, and the semilocal search for the defect's structures."]}}